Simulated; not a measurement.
{"formula": "CaAl2", "space_group": "Imma", "property": "electric field gradients and quadrupole couplings", "method": {"name": "r²SCAN", "program": "dft", "known_error": "In our tests on 74 crystals, 83 quadrupole couplings of various elements lay typically 10% from the measured ones, and within 25% four times in five, though small ones can be far off."}, "notes": ["The gradients are for atoms at rest. Vzz is the tensor's principal value of largest size. A coupling is the size of eQVzz/h, for the isotope's tabulated quadrupole moment Q (Stone, IAEA, INDC(NDS)-0833, 2021)."], "caution": "Some of these results are doubtful; see the notes after them.", "structure": {"cell": {"a": 4.626, "b": 7.455, "c": 7.868}, "sites": [["Ca", "4e", 0, 0.25, 0.0444], ["Al", "8h", 0, 0.0598, 0.6618]], "relaxed_in": "r²SCAN", "starting_structure": "a calculated one from the Alexandria database"}, "values": {"sites": {"Ca": {"Vzz_1e21_V_per_m2": 0.85, "asymmetry": 0.55, "isotope": "43Ca", "quadrupole_coupling_size_MHz": 0.842, "highest_NQR_line_MHz": 0.175}, "Al": {"Vzz_1e21_V_per_m2": 0.99, "asymmetry": 0.32, "Vzz_axis": "towards a neighbouring Al", "isotope": "27Al", "quadrupole_coupling_size_MHz": 3.5, "highest_NQR_line_MHz": 1.03}}}, "ground_state": {"method": "r²SCAN", "program": "dft", "energy_above_hull_meV_per_atom": 32, "magnetic_order": "none"}, "notes_on_the_results": {"notes": ["By Löwdin's projections, Al's p orbital along the axis of Vzz holds 0.75 electrons, and the two across it 0.81 each on average. These counts move charge from anions to cations, so they compare only between sites with like neighbours, and to about 0.03 electron. In our tests an imbalance of under 0.2 electron followed the gradient poorly.", "At Ca, a coarser mesh of k-points may change the gradient by up to a quarter, or by 0.04 × 10²¹ V/m² where it is small.", "The remaining notes are on the crystal's structure and ground state.", "The crystal lies 32 meV per atom above another structure of this formula, a measured one (COD 1010450) in space group Fd-3m."]}, "run_times": {"this_property": ["r²SCAN single point with electric field gradients, 2 runs (6 atoms): 4 s (1,440 k-points) and 5 s (3,072 k-points) on 16 vCPUs (AMD EPYC).", "r²SCAN single point (6 atoms, 720 k-points): 18 s on 4 vCPUs (Intel Xeon).", "Together these used 3.6 vCPU-minutes."]}}